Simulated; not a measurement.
{"formula": "MnAsO4", "space_group": "Pnma", "property": "refractive index and optical absorption", "method": {"name": "r²SCAN+U by independent particles, moved to HSE06's gap, without excitons, local fields, phonons or spin–orbit coupling", "program": "dft", "known_error": "We have no test on magnets, and in our tests on 54 other crystals with direct gaps over 1.2 eV, it missed the refractive index measured below the gap by 3% on average."}, "notes": ["In a magnet one shift for all transitions is crude, and those within an ion's own shell, which colour many such crystals, are missing.", "The onsets share the error of HSE06's gap. In our tests on 44 magnetic insulators of 3d metals, HSE06 missed the measured gap, mostly an edge of absorption, by 0.7 eV on average, and was usually too wide.", "The remaining notes are on the crystal's structure and ground state.", "In our tests on oxides, the gap in r²SCAN with a U missed measured ones by 0.5 eV on average, and was about as often too wide as too narrow.", "r²SCAN+U can choose the wrong magnetic order, or give one to a crystal that really has none."], "caution": "The crystal's structure or ground state is in some doubt; see the notes after the results.", "structure": {"cell": {"a": 10.073, "b": 6.033, "c": 4.958}, "sites": [["Mn", "4c", 0.2197, 0.25, 0.0719], ["As", "4c", 0.4043, 0.25, 0.5899], ["O", "4c", 0.0683, 0.25, 0.8505], ["O", "4c", 0.3823, 0.25, 0.2538], ["O", "8d", 0.1727, 0.5369, 0.2505]], "relaxed_in": "r²SCAN+U (U = 1.7 eV on Mn)", "starting_structure": "a calculated one from the Alexandria database"}, "values": {"refractive_index_at_long_wavelengths": 1.94, "electronic_permittivity": 3.75, "refractive_index_at_589_nm": 2.01, "refractive_index_at_589_nm_by_polarisation": {"along a": 2.05, "along b": 2.05, "along c": 1.93}, "birefringence_at_long_wavelengths": 0.104, "birefringence_at_589_nm": 0.124, "abbe_number": 12, "onset_of_direct_absorption_at_1_per_μm_eV": 3.01, "onset_above_band_gap_eV": 0.08, "onset_of_direct_absorption_at_10_per_μm_eV": 3.07, "direct_absorption_at_589_nm_per_μm": 0, "efficiency_of_an_ideal_solar_cell_0.5_μm_thick_by_direct_absorption_percent": 3.9}, "ground_state": {"method": "r²SCAN+U", "program": "dft", "energy_above_hull_meV_per_atom": 36, "magnetic_order": "antiferromagnetic"}, "notes_on_the_results": {"notes": ["Every transition is moved up by 1.44 eV, which makes the least direct gap 2.97 eV, as in HSE06. The band gap in HSE06 is 2.93 eV, and without phonons nothing is absorbed between the two.", "The transition across r²SCAN+U's least direct gap, at Γ, is forbidden or nearly so: its Kane energy 2|p|²/m is under 0.01 eV. The first transition at that point whose mean Kane energy is 1 eV or more lies 2.89 eV higher.", "Some polarisation reaches 1 per μm at 3.00 eV, and at 3.99 eV all of them do, a spread of 0.99 eV. By axis, it is first reached at 3.99 eV along a, 3.00 eV along b and 3.88 eV along c. In between, the strongest absorption falls back to 0.88 per μm, at 3.72 eV.", "Up to 10 eV, the mean ε₂, smoothed by 0.1 eV, has peaks of 1.8 at 3.2 eV, 2.6 at 4.7 eV, 3.6 at 7.6 eV and 2.8 at 9.0 eV.", "Sunlight (AM1.5G) offers 2.2 mA/cm² above the band gap of 2.93 eV, of which a film 500 nm thick on a mirror, with no reflection at its front, absorbs 1.6. With only the radiative loss of a perfect absorber with that gap, a film's efficiency would be 3.9%.", "The remaining notes are on the crystal's structure and ground state.", "The crystal lies 36 meV per atom above another structure of this formula, a measured one (COD 4344916) in space group P2_1/c.", "In rougher runs, whose k-points may differ, another magnetic order lies only 2.0 meV per Mn above the one that is given, and has a gap in r²SCAN+U that is about 0.6 eV narrower."]}, "run_times": {"this_property": ["HSE06 single point with band energies (24 atoms, 30 k-points, bands at 6 k-points, spin-polarised): 74 s on 16 vCPUs (AMD EPYC).", "r²SCAN+U single point with independent-particle optics (24 atoms, 120 k-points, 60-point k-mesh for the optics, 196 bands, k·p interpolation between the k-points, spin-polarised): 74 s on 16 vCPUs (AMD EPYC).", "r²SCAN+U single point with independent-particle optics (24 atoms, 120 k-points, 1 k-point for the optics, 54 empty bands, spin-polarised): 63 s on 16 vCPUs (AMD EPYC).", "Together these used 56 vCPU-minutes."]}}